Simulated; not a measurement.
{"formula": "PmScS3", "space_group": "Pnma", "property": "electric field gradients and quadrupole couplings", "method": {"name": "r²SCAN", "program": "our DFT code", "known_error": "In our tests on 74 crystals, 83 quadrupole couplings of various elements lay typically 10% from the measured ones, and within 25% four times in five, though small ones can be far off."}, "notes": ["The gradients are for atoms at rest. Vzz is the tensor's principal value of largest size. A coupling is the size of eQVzz/h, for the isotope's tabulated quadrupole moment Q (Stone, IAEA, INDC(NDS)-0833, 2021). A site's number counts its element's sites in the structure's order.", "Any hyperfine field from the 4f moments of Pm is left out.", "The remaining notes are on the crystal's structure and ground state.", "Pm is calculated as trivalent, with its 4f electrons held in the core, so their moment and levels are left out. Its PAW file is pslibrary's, regenerated with an added f projector that was set by agreement with VASP.", "The gap in r²SCAN is usually too narrow, but the 4f levels that are left out, above all Pr's and Tb's, can really lie inside a wide gap, and make the real one narrower still."], "values": {"sites": {"Pm": {"Vzz_1e21_V_per_m2": null}, "Sc": {"Vzz_1e21_V_per_m2": 1.43, "asymmetry": 0.42, "Vzz_axis": "at 77° to its shortest bond (to S)", "isotope": "45Sc", "quadrupole_coupling_size_MHz": 7.59, "highest_NQR_line_MHz": 1.6}, "S1": {"Vzz_1e21_V_per_m2": -1.83, "asymmetry": 0.44, "isotope": "33S", "quadrupole_coupling_size_MHz": 3.07, "highest_NQR_line_MHz": 1.59}, "S2": {"Vzz_1e21_V_per_m2": -2.87, "asymmetry": 0.34, "isotope": "33S", "quadrupole_coupling_size_MHz": 4.82, "highest_NQR_line_MHz": 2.46}}}, "structure": {"cell": {"a": 7.127, "b": 9.559, "c": 6.475}, "sites": [["Pm", "4c", 0.0979, 0.25, 0.4628], ["Sc", "4a", 0, 0, 0], ["S", "4c", 0.4607, 0.25, 0.6317], ["S", "8d", 0.1867, 0.564, 0.6781]], "relaxed_in": "r²SCAN", "starting_structure": "a guess, made by putting other elements into another crystal's structure, and relaxing or resizing it with learned potentials"}, "ground_state": {"method": "r²SCAN", "program": "our DFT code", "energy_above_hull_meV_per_atom": 0, "magnetic_order_without_4f_moments": "none"}, "notes_on_the_results": {"notes": ["In 10²¹ V/m², Vzz comes out as −11.6 (asymmetry 0.46) at Pm. That isn't given as a value, since the 4f electrons are frozen as a round shell, which leaves out their own gradient."]}, "run_times": {"this_property": ["Our DFT code, r²SCAN single point with electric field gradients (20 atoms, 96 k-points): 15 s on 4 vCPUs (Intel Xeon)."]}}